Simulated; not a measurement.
{"material": "amorphous SiO₂/largely crystalline HfO₂ with an oxide layer of 50% Po and 50% Zr", "family": "dipole layers between amorphous silica and largely crystalline hafnia", "design": {"dopant": "Zr", "codopant": "Po", "share": 50}, "added_cations_1e14_per_cm2": {"Po": 3.63, "Zr": 3.63}, "method": "Learned potentials made this structure. NEP89 quenched the two films, and PET-MAD relaxed them, and then, with every mass set to 25 u, melted the middle of the stack at 5000 K, held it at 3200 K for 4.5 ps, cooled it to 1400 K in 9 ps and then to 100 K, and relaxed it. r²SCAN at 500 eV (PAW, Γ point, dipole correction) then relaxed it for up to 12 steps, towards 0.12 eV/Å. Atoms tagged 0 stayed where the potentials put them, and those tagged 2 moved as one body. The undoped stacks' and crystalline oxides' values were calculated beforehand in the DFT code, with the same PAW files. A threshold shift is the vacuum step of a blank, which is the same stack with a layer of HfO₂, less this stack's.", "check_against_measurements": "This method missed its check: for six elements, differences between mean shifts were 0.32 V off, where 0.25 was allowed and predicting no change gives 0.44. That supports a large change's direction, and not its size. The other quantities are unchecked. No measured shift was compared for Po. No measured shift was compared for Zr.", "limits": "There is no silicon channel, gate metal or fixed charge, and the layer was put at the interface by hand. The potentials have no explicit long-range electrostatics. PET-MAD's energies favour large dipoles more than r²SCAN's do, so it probably exaggerates differences between layers. The slab's free faces can set its gap. The melt's height is fixed by an assumed volume for each oxide, which the added thickness mostly repeats.", "note": "This is one small glass. Its step scatters from glass to glass by 0.6 to 1.2 V, depending on the layer, so only the mean of many is a prediction. A state's shares are as the DFT code divides it among the atoms, and another division would give other shares.", "zero_of_the_shifts": "The blank only adds HfO₂ to HfO₂, which should shift nothing, yet its vacuum step lies 0.26 ± 0.05 V from that of the stack with no layer, for an unknown cause. So the zero of these shifts is unsure by about that much, and those from the blank were mostly more negative than the measured ones.", "threshold_shift_of_all_cells_V": {"mean": -0.656, "standard_error": 0.065, "cells": 125, "mean_from_the_stack_with_no_layer": -0.385}, "r2SCAN": {"vacuum_step_hafnia_less_silica_eV": -0.909, "slab_gap_eV": 3.296, "highest_filled_state_shares": {"Si": 0.0, "O": 0.95, "Hf": 0.04, "Zr": 0.0, "Po": 0.0}, "lowest_empty_state_shares": {"Si": 0.02, "O": 0.48, "Hf": 0.02, "Zr": 0.09, "Po": 0.4}, "threshold_shift_V": -1.492, "largest_force_left_eV_per_angstrom": 0.112, "dopants": {"Po": {"effective_coordination_number": 3.77, "oxygen_bond_angstrom": 2.108, "share_of_its_oxygens_on_Si": 0.4, "share_of_its_oxygens_on_Hf": 0.53}, "Zr": {"effective_coordination_number": 5.47, "oxygen_bond_angstrom": 2.094, "share_of_its_oxygens_on_Si": 0.32, "share_of_its_oxygens_on_Hf": 0.73}}, "Si_O_Si_bridges": 40, "oxygens_on_one_Si": 16, "O_O_bonds": 0}, "structure_from_the_learned_potentials": {"cell_angstrom": [10.5, 10.5, 30.0], "elements": "Si O O O O O Si Si Si O O Si O O O O Si O Si O O Si Si O O O Si O O Si O O Si Si O Si O Si O O Si Si Si O O O O O Si O O O O O O O O O Si O O O Si O Si O Si O O O Si O Hf Hf Hf O O O O O O O O O O O O Hf Hf Hf O O Hf Hf Hf O Hf Hf O Hf Hf O O O O O Hf O O O Hf Hf O Hf O O O Hf O Hf O O O O O O O O Hf O O O O O O Hf Hf Hf O Hf O O O O O O O O O O Zr Zr O Po O Po O O O Po O O Po Zr O Zr O O", "tags": "111000101110100101011000000101000111100011001001010100101011011010010101222211222112211111121122212121211122111121112212211112222212212122211122111111111111111111111111", "positions_angstrom": [[0.062, 7.306, 12.18], [8.686, 5.3, 10.169], [5.824, 9.177, 10.465], [1.648, 9.165, 5.877], [3.771, 7.743, 5.499], [7.476, 1.032, 6.14], [2.651, 1.124, 14.537], [8.667, 5.42, 8.553], [7.34, 5.24, 11.15], [3.822, 8.373, 15.153], [6.434, 3.956, 10.739], [5.131, 8.196, 6.286], [5.481, 6.336, 14.698], [7.151, 5.95, 8.433], [3.136, 3.356, 7.442], [6.443, 6.588, 11.181], [9.757, 3.975, 6.531], [7.415, 4.098, 15.033], [4.71, 3.02, 7.415], [4.255, 2.509, 11.416], [1.906, 4.434, 9.539], [0.182, 9.459, 6.493], [2.316, 7.725, 6.196], [6.136, 0.165, 8.162], [9.752, 8.157, 6.156], [8.655, 4.036, 7.72], [6.038, 0.501, 6.603], [1.278, 8.132, 12.967], [9.465, 2.635, 5.726], [1.408, 4.708, 11.07], [4.958, 1.707, 6.476], [1.26, 6.576, 5.776], [10.224, 6.617, 6.341], [5.302, 7.812, 11.175], [5.824, 2.341, 16.172], [5.536, 2.634, 10.472], [9.777, 2.61, 13.704], [5.891, 5.716, 7.445], [1.317, 1.88, 8.744], [0.708, 3.971, 7.248], [6.606, 10.379, 9.72], [3.514, 3.241, 12.68], [0.189, 0.71, 8.903], [9.818, 6.382, 7.912], [8.986, 0.204, 12.437], [0.458, 9.828, 8.069], [9.933, 0.17, 5.777], [6.436, 1.278, 10.562], [9.016, 1.282, 6.494], [0.281, 3.558, 11.287], [6.062, 6.858, 6.27], [10.493, 0.404, 10.45], [9.345, 1.273, 8.114], [4.539, 5.926, 8.336], [3.958, 7.483, 10.245], [2.402, 7.455, 7.806], [9.856, 8.406, 11.201], [9.585, 5.311, 5.603], [5.182, 7.878, 14.372], [2.648, 4.486, 12.069], [4.741, 8.423, 7.857], [5.009, 8.094, 12.742], [2.109, 5.57, 16.306], [5.104, 2.772, 8.959], [9.322, 9.918, 11.074], [5.697, 9.625, 5.78], [1.774, 3.389, 8.313], [0.8, 6.19, 11.25], [5.662, 4.224, 6.845], [4.634, 3.718, 13.695], [3.788, 7.325, 8.612], [8.162, 9.956, 9.926], [4.392, 4.481, 24.061], [7.892, 9.734, 24.079], [6.142, 1.817, 22.964], [7.892, 0.702, 22.687], [7.563, 2.334, 18.469], [7.247, 10.441, 17.105], [6.144, 8.44, 24.448], [4.393, 3.228, 22.476], [7.896, 8.483, 22.494], [0.451, 10.062, 19.971], [2.443, 2.218, 13.349], [6.14, 5.629, 24.494], [6.139, 0.383, 24.5], [4.865, 7.31, 18.577], [6.19, 1.948, 20.75], [5.774, 0.407, 15.477], [6.427, 5.921, 18.849], [5.412, 4.468, 15.38], [6.198, 7.238, 20.808], [4.392, 0.701, 22.679], [7.91, 2.592, 16.407], [0.946, 8.149, 20.083], [4.392, 9.736, 24.076], [0.892, 0.702, 22.68], [0.892, 4.483, 24.066], [7.762, 3.276, 20.282], [4.394, 8.481, 22.492], [8.204, 8.617, 16.596], [7.891, 4.481, 24.064], [8.104, 4.613, 12.475], [2.642, 0.386, 24.497], [4.434, 2.062, 18.624], [5.656, 9.722, 19.989], [2.718, 2.003, 20.962], [2.644, 7.071, 22.973], [9.639, 3.189, 24.439], [9.602, 2.299, 20.708], [0.381, 7.166, 18.51], [4.369, 3.115, 20.345], [10.052, 5.416, 18.299], [9.645, 8.442, 24.45], [7.806, 8.522, 20.327], [2.874, 4.048, 19.44], [4.134, 0.501, 14.36], [7.893, 5.957, 22.681], [9.641, 1.82, 22.968], [8.8, 6.696, 16.169], [9.644, 7.072, 22.974], [2.644, 5.63, 24.494], [5.918, 4.472, 20.195], [1.171, 2.148, 18.563], [9.542, 7.604, 20.81], [2.625, 7.256, 20.908], [2.643, 3.19, 24.432], [0.888, 3.229, 22.482], [9.643, 0.385, 24.501], [2.642, 1.818, 22.962], [7.892, 3.23, 22.479], [1.248, 4.626, 17.31], [9.642, 5.63, 24.494], [0.894, 5.954, 22.68], [0.257, 4.807, 19.984], [0.893, 8.48, 22.492], [1.077, 3.098, 20.338], [0.892, 9.736, 24.075], [6.143, 7.072, 22.972], [6.141, 3.188, 24.433], [4.341, 8.245, 20.346], [9.615, 1.486, 16.267], [8.234, 5.006, 19.272], [4.394, 5.954, 22.675], [2.642, 8.442, 24.446], [6.386, 8.813, 15.086], [3.376, 4.542, 16.12], [7.606, 7.701, 18.435], [9.514, 6.793, 13.259], [7.581, 1.08, 14.73], [2.549, 1.773, 16.012], [6.077, 0.692, 18.697], [3.816, 8.45, 17.336], [2.882, 8.964, 19.045], [9.264, 5.225, 14.841], [2.55, 6.973, 16.93], [9.81, 0.569, 18.654], [8.076, 10.382, 19.7], [1.113, 6.044, 15.07], [9.767, 9.363, 17.543], [9.038, 2.772, 11.888], [5.946, 4.99, 17.279], [9.611, 9.104, 14.958], [1.159, 8.406, 14.946], [9.551, 0.64, 14.48], [9.215, 4.167, 16.799], [2.73, 2.949, 17.584], [4.784, 10.257, 17.201], [1.331, 0.093, 14.417]]}, "structure_after_r2SCAN": {"cell_angstrom": [10.5, 10.5, 30.0], "elements": "Si O O O O O Si Si Si O O Si O O O O Si O Si O O Si Si O O O Si O O Si O O Si Si O Si O Si O O Si Si Si O O O O O Si O O O O O O O O O Si O O O Si O Si O Si O O O Si O Hf Hf Hf O O O O O O O O O O O O Hf Hf Hf O O Hf Hf Hf O Hf Hf O Hf Hf O O O O O Hf O O O Hf Hf O Hf O O O Hf O Hf O O O O O O O O Hf O O O O O O Hf Hf Hf O Hf O O O O O O O O O O Zr Zr O Po O Po O O O Po O O Po Zr O Zr O O", "tags": "111000101110100101011000000101000111100011001001010100101011011010010101222211222112211111121122212121211122111121112212211112222212212122211122111111111111111111111111", "positions_angstrom": [[-0.034, 7.276, 12.152], [8.643, 5.272, 10.17], [5.812, 9.147, 10.456], [1.648, 9.165, 5.877], [3.771, 7.743, 5.499], [7.476, 1.032, 6.14], [2.528, 1.063, 14.499], [8.667, 5.42, 8.553], [7.295, 5.222, 11.149], [3.65, 8.337, 15.103], [6.396, 3.917, 10.778], [5.131, 8.196, 6.286], [5.325, 6.303, 14.672], [7.151, 5.95, 8.433], [3.136, 3.356, 7.442], [6.392, 6.566, 11.18], [9.757, 3.975, 6.531], [7.276, 4.079, 14.975], [4.71, 3.02, 7.415], [4.153, 2.525, 11.379], [1.883, 4.42, 9.55], [0.182, 9.459, 6.493], [2.316, 7.725, 6.196], [6.136, 0.165, 8.162], [9.752, 8.157, 6.156], [8.655, 4.036, 7.72], [6.038, 0.501, 6.603], [1.184, 8.093, 12.93], [9.465, 2.635, 5.726], [1.306, 4.664, 11.056], [4.958, 1.707, 6.476], [1.26, 6.576, 5.776], [10.224, 6.617, 6.341], [5.262, 7.798, 11.172], [5.691, 2.305, 16.14], [5.471, 2.62, 10.484], [9.691, 2.621, 13.705], [5.891, 5.716, 7.445], [1.317, 1.88, 8.744], [0.708, 3.971, 7.248], [6.569, 10.374, 9.724], [3.382, 3.187, 12.663], [0.189, 0.71, 8.903], [9.818, 6.382, 7.912], [8.948, 0.23, 12.402], [0.458, 9.828, 8.069], [9.933, 0.17, 5.777], [6.348, 1.25, 10.595], [9.016, 1.282, 6.494], [0.176, 3.495, 11.204], [6.062, 6.858, 6.27], [10.483, 0.38, 10.443], [9.345, 1.273, 8.114], [4.539, 5.926, 8.336], [3.925, 7.478, 10.241], [2.402, 7.455, 7.806], [9.76, 8.387, 11.183], [9.585, 5.311, 5.603], [5.033, 7.852, 14.359], [2.498, 4.444, 12.11], [4.741, 8.423, 7.857], [4.934, 8.083, 12.727], [1.96, 5.542, 16.29], [5.104, 2.772, 8.959], [9.289, 9.92, 11.055], [5.697, 9.625, 5.78], [1.774, 3.389, 8.313], [0.682, 6.141, 11.226], [5.662, 4.224, 6.845], [4.485, 3.645, 13.704], [3.788, 7.325, 8.612], [8.133, 9.99, 9.909], [4.211, 4.422, 24.02], [7.711, 9.675, 24.038], [5.961, 1.758, 22.923], [7.711, 0.643, 22.646], [7.432, 2.296, 18.439], [7.124, 10.448, 17.065], [5.963, 8.38, 24.407], [4.212, 3.169, 22.435], [7.715, 8.424, 22.453], [0.29, 10.025, 19.92], [2.318, 2.123, 13.278], [5.959, 5.57, 24.452], [5.958, 0.324, 24.459], [4.701, 7.269, 18.522], [6.018, 1.898, 20.69], [5.651, 0.379, 15.445], [6.262, 5.885, 18.839], [5.274, 4.439, 15.364], [6.018, 7.185, 20.758], [4.211, 0.642, 22.638], [7.765, 2.573, 16.386], [0.771, 8.121, 20.074], [4.21, 9.676, 24.035], [0.711, 0.643, 22.639], [0.711, 4.424, 24.025], [7.591, 3.24, 20.249], [4.213, 8.422, 22.451], [8.06, 8.594, 16.601], [7.71, 4.422, 24.023], [8.065, 4.604, 12.474], [2.461, 0.326, 24.456], [4.27, 2.019, 18.573], [5.49, 9.676, 19.964], [2.55, 1.943, 20.913], [2.463, 7.012, 22.932], [9.458, 3.13, 24.398], [9.427, 2.234, 20.633], [0.21, 7.146, 18.483], [4.197, 3.058, 20.31], [9.893, 5.396, 18.292], [9.464, 8.383, 24.408], [7.624, 8.493, 20.308], [2.704, 3.994, 19.402], [4.012, 0.448, 14.326], [7.712, 5.898, 22.64], [9.46, 1.761, 22.927], [8.696, 6.696, 16.123], [9.462, 7.013, 22.933], [2.463, 5.571, 24.453], [5.742, 4.421, 20.152], [0.991, 2.09, 18.521], [9.357, 7.571, 20.763], [2.457, 7.213, 20.858], [2.462, 3.131, 24.391], [0.706, 3.17, 22.441], [9.462, 0.326, 24.46], [2.461, 1.759, 22.921], [7.71, 3.17, 22.438], [1.084, 4.603, 17.285], [9.461, 5.571, 24.453], [0.713, 5.895, 22.639], [0.102, 4.749, 19.948], [0.711, 8.421, 22.451], [0.905, 3.034, 20.309], [0.711, 9.677, 24.034], [5.962, 7.013, 22.931], [5.96, 3.128, 24.392], [4.168, 8.2, 20.308], [9.474, 1.47, 16.252], [8.07, 4.98, 19.267], [4.212, 5.895, 22.634], [2.461, 8.383, 24.405], [6.238, 8.773, 15.081], [3.239, 4.524, 16.128], [7.448, 7.665, 18.404], [9.44, 6.762, 13.253], [7.465, 1.048, 14.678], [2.42, 1.755, 15.953], [5.933, 0.655, 18.685], [3.653, 8.433, 17.302], [2.729, 8.944, 19.001], [9.133, 5.201, 14.839], [2.37, 6.965, 16.891], [9.643, 0.536, 18.621], [7.914, 10.334, 19.653], [0.974, 5.988, 15.042], [9.627, 9.344, 17.484], [8.963, 2.778, 11.905], [5.847, 4.942, 17.247], [9.457, 9.084, 14.906], [0.987, 8.345, 14.894], [9.433, 0.617, 14.477], [9.053, 4.146, 16.782], [2.56, 2.905, 17.558], [4.667, 10.213, 17.165], [1.223, 0.02, 14.428]]}, "run_times": ["melt and quench of 2 cells with the learned potential PET-MAD, 64 runs (168 atoms): 2,238 to 5,325 s each on 4 vCPUs (AMD EPYC, Intel Xeon).", "r²SCAN relaxation, 127 runs (168 atoms): 553 to 5,381 s each on 16 vCPUs (AMD EPYC, Intel Xeon).", "HSE06 single point, 4 runs (168 atoms): 785 to 1,457 s each on 16 vCPUs (AMD EPYC, Intel Xeon)."]}